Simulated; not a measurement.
{"formula": "Dy2Tl", "space_group": "Pmmn", "property": "Bader charges", "method": {"name": "r²SCAN, with Bader's analysis of the density", "program": "our DFT code", "known_error": "In our tests on ten compounds of lanthanides with 4f in the core, our DFT code's charge on the lanthanide was 0.03 to 0.08 e higher than VASP's, and no other element's differed by more."}, "notes": ["Sites are numbered by element in the order of the structure's list, and are given only where an element's atoms differ by 0.05 e or more.", "A Bader charge is not an oxidation state: in a salt it's usually smaller, and in an alloy it also counts how the atoms share the space.", "Our own script averages the atoms' charges, and gives any maximum of the density on a bond between two like atoms of a non-metal or metalloid to those atoms.", "Electrons between the atoms, as in an electride, count as an atom's unless the density has a maximum there.", "The values leave out spin–orbit coupling.", "The remaining notes are on the crystal's structure and ground state.", "Dy is calculated as trivalent, with its 4f electrons held in the core, so their moment and levels are left out. Its PAW file is pslibrary's, regenerated with an added f projector that was set by agreement with VASP.", "The ground state's values with spin–orbit coupling are our DFT code's without it, plus the changes that VASP finds in r²SCAN, since our DFT code can't add it with our PAW files that hold 4f electrons in the core."], "caution": "The crystal's structure or ground state is in some doubt; see the notes after the results.", "values": {"mean_charges_e": {"Dy": 1.07, "Tl": -2.13}, "charges_of_unlike_sites_e": {"Dy1": 1.24, "Dy2": 1.19, "Dy3": 0.92}, "mean_basin_volumes_Å3": {"Dy": 21.8, "Tl": 39.7}}, "structure": {"origin_choice": 2, "cell": {"a": 5.39, "b": 6.694, "c": 9.235}, "sites": [["Dy", "2a", 0.25, 0.25, 0.078], ["Dy", "2b", 0.25, 0.75, 0.408], ["Dy", "4e", 0.25, 0.5126, 0.7421], ["Tl", "2a", 0.25, 0.25, 0.4163], ["Tl", "2b", 0.25, 0.75, 0.0782]], "relaxed_in": "r²SCAN", "starting_structure": "a measured one from the Crystallography Open Database"}, "ground_state": {"method": "r²SCAN", "program": "our DFT code", "energy_above_hull_meV_per_atom": 19, "magnetic_order_without_4f_moments": "ferromagnetic", "kind_of_order_is_decided_in_this_method": false}, "notes_on_the_results": {"notes": ["The remaining notes are on the crystal's structure and ground state.", "The crystal's relaxation began in space group P6_3/mmc with 6 atoms in the primitive cell, and didn't keep that symmetry.", "The magnetic order is undecided, since the lowest states are too close to rank with confidence. DFT often gives a metal weak moments, outside its 4f shells, that the real one lacks, so this one's may not be real.", "Its lanthanide's own metal may have a lower magnetic order or stacking than we have counted, which could raise the energy above the hull slightly."]}, "run_times": {"this_property": ["Our DFT code, r²SCAN single point with Bader charges (24 atoms, 288 k-points, spin-polarised): 3.0 min on 16 vCPUs (AMD EPYC)."]}}